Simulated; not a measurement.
{"formula": "Ca2CrVO7", "space_group": "Cm", "property": "surface energy and band edges", "of": {"face": "(2 0 -1)", "terminations": ["O, with 2 O at 0.79 Å beneath it as cut", "2 O, with O at 0.64 Å beneath it as cut"]}, "method": {"name": "r²SCAN+U (U = 1 eV on Cr and 1 eV on V) on a slab, with HSE06 for the band edges that are marked so", "program": "dft", "known_error": "Magnets with a gap are untested, and on ten faces of other crystals ionisation energies were on average 0.8 eV too low in r²SCAN and 0.4 eV off in HSE06, and up to 1.7 and 1.1 too low. No slab in those tests had a U."}, "notes": ["The slab was started in the crystal's magnetic order, and no other was tried at the face.", "The band edges are the crystal's own, and leave out the face's states in the gap, which either side may hold.", "The moments are sizes, for each element's outermost atoms, however deep those lie. Each is within a sphere whose radius is about 0.4 of its atom's shortest bond, so a change in that bond at the face changes the value by that alone.", "The cut breaks 7.9 Ca–O (2.38 to 2.39 Å) and 2.0 Cr–O (1.76 Å) bonds per nm², for the two new faces together.", "The slab's two sides differ, so its energy and stress are their means, and any pair of numbers is in the order of the terminations.", "The slab is bare and stoichiometric. A learned potential (PET-OMat) chose its cut and starting positions, from which r²SCAN+U relaxed it, with its middle held. A reconstruction may have been missed.", "The remaining notes are on the crystal's structure and ground state.", "r²SCAN+U can choose the wrong magnetic order, or give one to a crystal that really has none."], "caution": "Some of these results are doubtful; see the notes after them.", "structure": {"cell": {"a": 7.193, "b": 9.232, "c": 4.946, "beta": 101.7}, "sites": [["Ca", "4b", 0, 0.1969, 0], ["Cr", "2a", 0.2704, 0, 0.5884], ["V", "2a", 0.7221, 0, 0.4153], ["O", "2a", 0.1197, 0, 0.2867], ["O", "2a", 0.4969, 0, 0.5042], ["O", "2a", 0.8853, 0, 0.7145], ["O", "4b", 0.2418, 0.3495, 0.226], ["O", "4b", 0.2611, 0.1479, 0.7846]], "relaxed_in": "r²SCAN+U (U = 1 eV on Cr and 1 eV on V)", "starting_structure": "a calculated one from the Open Quantum Materials Database", "slab": {"atoms": 66, "thickness_A": 19.0, "surface_cell": {"a": 7.18, "b": 7.18, "gamma": 80.1}}}, "values": {"mean_surface_energy_J_per_m2": 0.56, "ionisation_energy_eV": [5.96, 5.51], "electron_affinity_eV": [5.37, 4.92], "ionisation_energy_hse06_eV": [6.88, 6.88], "electron_affinity_hse06_eV": [4.61, 4.6], "filled_surface_states_above_valence_top_eV": 0.29, "mean_tensile_surface_stress_averaged_over_directions_N_per_m": 0.5, "outer_atoms_move_out_from_slab_middle_A": [{"O": -0.21}, {"O": -0.14}], "moment_within_spheres_of_topmost_atoms_μB": [{"Cr": 0.05}, {"Cr": 1.36}], "their_moment_within_spheres_in_the_crystal_μB": [{"Cr": 0.76}, {"Cr": 0.76}]}, "ground_state": {"method": "r²SCAN+U", "program": "dft", "energy_above_hull_meV_per_atom": 53, "magnetic_order": "ferromagnetic", "kind_of_order_is_decided_in_this_method": false}, "notes_on_the_results": {"notes": ["Those differ slightly, which adds to the error of any difference between the runs, and can by itself fail a check.", "The surface energy isn't converged with thickness, or else the two slabs' spins or orbitals are in different states: a thinner slab gives 0.62 J/m².", "In HSE06 the crystal and the slab may have their open shells in different states, so its band edges are less sure.", "In the slab's middle, the orbitals that have a U started from the crystal's own filling. Near its faces they went on from a thinner slab's, which had started from that too. The free atoms were slightly shaken. Some or all of the outer Cr ions ended in another filling than the crystal's. The outer ions' other fillings weren't searched, and one may lie lower.", "Another cut of this face, which the learned potential puts about as low or lower, wasn't calculated to the end or failed a check.", "The remaining notes are on the crystal's structure and ground state.", "The magnetic order is undecided, since the lowest states are too close to rank with confidence.", "The gap depends on the order: in r²SCAN+U and on the same k-points, another state, with opposed spins and no net moment, has a gap that is 0.23 eV wider.", "In our tests on oxides of tetravalent or pentavalent Cr, so narrow a gap in r²SCAN with a U was typically a quarter of HSE06's. So it may be several times too narrow, though the only one that we could set against measurement was too wide."]}, "run_times": {"this_property": ["The learned potential PET-OMat, first guess at the structure, which DFT may not use (11 atoms): 6 s on 4 vCPUs (AMD EPYC).", "The learned potential PET-OMat, screening and relaxations of candidate slabs, 5 runs (at most 96 atoms): from 73 s (1 face) to 8.0 min (14 faces) on 16 vCPUs (AMD EPYC), summing to 15 min.", "r²SCAN+U single point, 27 runs (spin-polarised): from 18 s (11 atoms, 176 k-points) to 30 min (88 atoms, 48 k-points, cell with vacuum) on 16 vCPUs (Intel Xeon), summing to 3.6 h.", "r²SCAN+U single point (33 atoms, 30 k-points, spin-polarised, cell with vacuum): 3.3 min on 16 vCPUs (Intel Xeon).", "r²SCAN+U single point (88 atoms, 48 k-points, spin-polarised, cell with vacuum): 56 min on 32 vCPUs (Intel Xeon).", "r²SCAN+U relaxation in a fixed cell, 16 runs (spin-polarised): from 32 s (11 atoms, 192 k-points, 6 steps) to 30 min (88 atoms, 24 k-points, cell with vacuum, 12 steps) on 16 vCPUs, summing to 2.6 h.", "r²SCAN+U single point with band energies, 4 runs (spin-polarised, cell with vacuum): from 4.1 min (55 atoms, 24 k-points, bands at 29 k-points) to 28 min (88 atoms, 48 k-points, bands at 17 k-points) on 16 vCPUs (Intel Xeon), summing to 67 min.", "r²SCAN+U single point with band energies, 2 runs (11 atoms, bands at 1 k-point, spin-polarised): 19 s (54 k-points) and 31 s (135 k-points) on 4 vCPUs (Intel Xeon).", "HSE06 single point with band energies (11 atoms, 54 k-points, bands at 3 k-points, spin-polarised): 52 s on 16 vCPUs (Intel Xeon).", "HSE06 single point, 2 runs (spin-polarised, cell with vacuum): 29 min (33 atoms, 12 k-points) and 2.7 h (44 atoms, 9 k-points) on 16 vCPUs (Intel Xeon).", "HSE06 single point, unfinished (55 atoms, 6 k-points, spin-polarised, cell with vacuum): 5.0 h on 16 vCPUs (Intel Xeon).", "Together these used 283 vCPU-hours.", "These runs were for 8 cuts of its faces together."]}}